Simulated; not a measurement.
{"formula": "BaBi2O6", "space_group": "P-31m", "property": "point defect", "of": {"defect": "Ba vacancy"}, "method": {"name": "r²SCAN supercell at one k-point, searched from several starting structures in PBEsol, corrected for its size, and set against HSE06's band edges", "program": "VASP 6.6.1, with our DFT code for the band edges and the permittivity, and pydefect 0.10.1 for the correction", "known_error": "This sort of defect wasn't checked systematically, but donors' levels deeper than 0.1 eV were 0.4 eV from measured ones on average, and anion vacancies' 0.6 eV; formation energies were 0.5 eV off for Schottky and Frenkel pairs, nearly all in halides, and a like calculation of neutral oxygen vacancies was 0.8 eV off."}, "notes": ["Charges from +4 to −2 were calculated, in a supercell of 54 atoms whose images lie 9.7 Å apart. There, at one mean-value k-point, away from Γ, VASP relaxed 33 defect structures with PBEsol, and then, with r²SCAN, the best at each charge that the defect held. A relaxation stops, often at its first step in the second functional, once it is predicted to gain under 4 meV more in the first or 8 meV in the second, and that gain is counted. One that runs out of steps may have up to 50 meV left. The size correction (after Kumagai and Oba) uses a static permittivity of 8.3 to 13.0 by axis.", "At a charge of 0 or above, the vacancy's holes can bond the anions around it in many ways. So further starting structures brought those anions together, or moved one towards the empty site. The most promising new structures, if any, were also relaxed in r²SCAN, and count where it finds them clearly lower. A still lower one isn't ruled out.", "Only the nearest neighbours are listed, so longer bonds may be left out.", "The remaining notes are on the crystal's structure and ground state.", "The gap in r²SCAN is typically 20 to 30% too narrow, by our tests."], "caution": "Some of these results are doubtful; see the notes after them.", "structure": {"cell": {"a": 5.606, "c": 5.779}, "sites": [["Ba", "1a", 0, 0, 0], ["Bi", "2d", "1/3", "2/3", 0.5], ["O", "6k", 0.3805, 0, 0.295]], "relaxed_in": "r²SCAN", "starting_structure": "a calculated one, made by putting other elements into a structure from the Materials Project or the Crystallography Open Database and relaxing it with the learned potential PET-OMat"}, "values": {"stable_charges": null, "transition_levels": null, "formation_energy_with_fermi_level_at_valence_band_top_eV": null, "formation_energy_with_fermi_level_in_mid_gap_eV": null}, "ground_state": {"method": "r²SCAN", "program": "our DFT code", "energy_above_hull_meV_per_atom": 0, "magnetic_order": "none"}, "notes_on_the_results": {"notes": ["The band edges are HSE06's, by our DFT code, 2.8 eV apart. Aligned by the mean electrostatic potential, HSE06's valence-band top lies 0.74 eV below r²SCAN's, and its conduction-band bottom 0.20 eV above r²SCAN's, whose gap is 1.87 eV with the supercell's settings. These values leave out spin–orbit coupling, which widens the ground state's gap by 0.03 eV. Unless it is said below, a deep level stays put while those edges move, so its depth changes by that edge's shift.", "The defect's levels aren't settled, since at a charge of +2 a run didn't finish or didn't settle.", "The study goes on without counting those runs of the defect, so none of the numbers below is settled. That leaves no calculated state at a charge of +2, though one there may be stable. It may lie far lower, so any formation energy below may be far too high, and any charge beyond those that were calculated is a guess. As the Fermi level rises through the gap, the defect's charge goes from +4 to +3, then +1, then −2. (+4/+3) lies 0.91 eV above the valence-band top and 1.90 eV below the conduction-band bottom. (+3/+1) isn't settled: at a charge of +2, a state that holds its electron may be missing. Whatever that state's energy, the charges +3 and +1 cross 1.42 eV above the valence-band top and 1.40 eV below the conduction-band bottom. The charge of +1 may not be stable at all, since the state at a charge of +2 may lie lower. (+1/−2) lies 1.63 eV above the valence-band top and 1.19 eV below the conduction-band bottom. It takes more than one electron at once (negative U), and there the charge 0 lies 0.87 eV higher and −1 lies 1.27 eV higher.", "At a charge of −2, its 6 nearest O (at first 2.73 Å away) move about 0.05 Å outwards. At a charge of +1, with one unpaired electron and 67% of the atoms' spin on one O, one O atom nearby moves 4.1 Å, into the empty site, and then has 1 O at 1.30 Å. At a charge of +3, with one unpaired electron and 81% of the atoms' spin on two O, one O atom nearby moves 3.4 Å, into the empty site, and then has 1 O at 1.20 Å. At a charge of +4, one O atom nearby moves 2.6 Å, into the empty site, and then has 1 O at 1.26 Å, while one other O atom moves 2.6 Å towards the site.", "Formation energy, not settled: 4.79 eV with the Fermi level in mid-gap (−0.35 eV at the valence-band top and 2.63 eV at the conduction-band bottom), with a chemical potential, counted from the element at 0 K, of −6.51 eV for Ba, in equilibrium with solid Ba₂Bi₂O₇ (structure by analogy) and solid Bi₄O₇ from the Materials Project. By these energies the crystal can't form from O₂ at 1000 K and 1 bar (−1.10 eV for O), so the growth that needs the least of that gas is taken, whether or not it is the best. Where the energy is below zero, the defect would form until it had moved the Fermi level.", "At a charge of +4 the defect can capture an electron from the conduction-band bottom, which frees 1.90 eV. Its luminescence isn't settled, since its levels aren't, so these numbers are only for information. The atoms then rearrange, by 10.8 amu^½ Å in mass-weighted distance, and give 1.24 eV to phonons, so the emission peaks at 0.66 eV. Of that relaxation, 0.13 eV is the correction for the cell's size, mostly for the ions' polarisation beyond it. The motion and its forces are only those within the cell. An atom moves by 1.5 Å or more, so that distance is too long if a like site lies nearer. By the forces that set off that motion, the phonons' mean energy is 15 meV, and so the Huang–Rhys factor is 85. That makes the band 0.32 eV wide at half its height in the cold, and 0.61 eV at 300 K. The two states' parabolas cross 0.09 eV up, which is the classical barrier to capture without light. Any error in HSE06's gap passes into these energies.", "The remaining notes are on the crystal's structure and ground state.", "Learned potentials relaxed some other structures of this formula and put them higher, and DFT didn't calculate them, so one may still be lower."]}, "run_times": {"this_property": ["Our DFT code, HSE06 single point with band energies (9 atoms, 4×4×4 k-mesh, bands at 2 k-points): 25 s on 16 vCPUs (AMD EPYC).", "Our DFT code, r²SCAN single point with band energies (9 atoms, 5×5×5 k-mesh, bands at 4 k-points): 10 s on 4 vCPUs (AMD EPYC).", "Our DFT code, r²SCAN DFPT Γ-point phonons, permittivity and Born charges with their ground state (9 atoms, 5×5×5 k-mesh, further k-points of its own for the field's response): 27 s on 16 vCPUs (AMD EPYC).", "pydefect, finite-size charge corrections, 40 runs: 2 to 4 s each on 4 vCPUs, summing to 98 s.", "Its runs, timed or not, include those on the perfect crystal, and any on an element, but not those behind its hull of competing phases."]}}